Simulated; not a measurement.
{"conductor": "TaAs (TaAs type)", "space_group": "I4_1md (109)", "shape": "a free-standing (001) film whose faces are the two unlike sides of one cut, with the upper ending in Ta", "atoms_in_the_bare_cut's_repeat": "Ta4As4", "cover_on_the_upper_face": "H", "nominal_thickness_nm_at_r²SCAN's_lattice": 1.17, "series": ["The (001) films of TaAs (TaAs type) whose faces are the two unlike sides of one cut, with the upper ending in Ta, with H on the upper face", "Covers on the 1.17 nm (001) film of TaAs (TaAs type) whose faces are the two unlike sides of one cut, with the upper ending in Ta"], "about": "The ballistic conductance counts the channels that are open along the current, with the atoms at rest. It's the most that this perfect periodic structure could pass, with ideal contacts, and isn't a resistivity: a real line conducts far less once it's longer than a mean free path, and roughness can scatter its surface's states most.", "method": "Plane-wave PAW DFT in VASP, in r²SCAN, PBEsol, RPBE and PBEsol+SOC, at 450 eV, with the datasets H, As and Ta_pv, about 13 Å of vacuum and no dipole correction. The structure is r²SCAN's, and in PBEsol and RPBE it's scaled evenly to that method's own bulk volume, without being relaxed again. PBEsol+SOC adds spin–orbit coupling to PBEsol's converged potential, without further self-consistency. The self-consistent run, which gives the work function, has a Gaussian smearing of 0.06 eV, and k-points that span 60 Å or more. In its fixed potential we took the bands and their slopes at 838 k-points in r²SCAN, on a mesh that is 2 times as fine near the Fermi level. Our own script then continued each level linearly across its cell of that mesh, found the chemical potential at 300 K, and averaged the number of open channels over the electrons' energies. The bulk's values are calculated likewise, along the same direction, with our tests' finer mesh and shorter step, which may still leave them a few per cent too high. The nominal thickness is that of a layer that holds the conductor's atoms at the bulk's mean volume for an atom. The adsorption energy is over the bare film and half of a molecule of H2, at 0 K and with no zero-point energy, so a negative one binds. 1 fΩ m² is 10⁻¹⁵ Ω m², and one quantum is 77.5 µS.", "structure_found_by": "It's a flat cut through the crystal. It keeps r²SCAN's bulk lattice along its plane, in the shortest repeat. PBEsol relaxed all its atoms, both as cut and from a shaken start with no symmetry. The shaken one ended no lower, to within 5 meV, so r²SCAN then relaxed the other. Longer repeats and other packings weren't searched, so it needn't be the lowest form, and a real film might reconstruct or break up. One H atom in each repeat was then set on the upper face at 6 places in turn, and the whole film was shaken and relaxed in PBEsol. Those ended up to 0.13 eV apart, and r²SCAN relaxed the lowest, in any symmetry that it nearly had and that cost it no energy. It did the same for the next that was over 0.02 eV higher, and this is the lower of the two. Other coverages, other orders and starts beneath the face weren't tried. The cover has one atom in each repeat of the bare film, or 8.4 per nm². It's perfectly ordered, so it changes the bands but scatters nothing. Its atoms lie 3.4 Å apart, in rows that are 3.4 Å apart and run at 0° to [010] and 90° to [100]. r²SCAN's relaxation has 0.1 eV of smearing, and k-points that span 40 Å or more. With those it also tried a start with parallel moments and one with mixed signs. No moment of 0.1 μB stayed that lowers the cell by 3 meV, so the final runs start with no spin. The bare film, with which it's compared, is magnetic.", "tests": "Our sums gave free electrons' exact conductance within 1% in one, two and three dimensions, but they can miscount at a node or a small gap, usually upwards, unless the mesh there is very fine. Several metals' bulk conductances are within about 1% of those that a second code, our DFT code, gave by another method, and CoSi's and CuAl2's within 3%. A finer mesh moved most tested bulks' by at most about 1%. In seven films, of Cu, Ru, Mo, NiAl, MoP, CoSi and NbAs, a cutoff of 600 eV, 5 Å more vacuum, denser k-points or a finer mesh for the bands moved r²SCAN's conductance by at most 1.1%, its excess energy by 0.4% and its work function by 0.03 eV (0.7%). ", "lab_check": "The conductance hasn't been checked against measurements. The work functions missed our check, on 24 clean faces of ten elements, in films of 1.5 nm or more, against Derry, Kern and Worth's recommended values (as arXiv:1902.07811 quotes them). On average r²SCAN's were 0.28 eV (5.9%) off, PBEsol's 0.20 eV (4.2%) and RPBE's 0.41 eV (8.7%), mostly too low, where our mark was 5%. Their changes between faces were 38 to 43% off, against a mark of 35%, though about 89% had the right sign.", "doubts": ["Some of these results are doubtful; see the notes after them."], "results": {"r²SCAN": {"ballistic_conductance_along": {"[010]": {"in_quanta_of_2e2_over_h_per_nm_of_width": 4.26, "per_area_of_the_cross_section_per_fOhm_m2": 0.281, "the_bulk's_per_fOhm_m2": 0.0381, "over_the_bulk's": 7.39, "over_the_bare_film's": 1.21, "quanta_with_the_chemical_potential_shifted_by_eV": {"-0.2": 4.24, "-0.1": 4.03, "+0.1": 3.6, "+0.2": 2.71}, "conductivity_over_the_bulk's_if_all_states_had_one_lifetime": 4.07}, "[100]": {"in_quanta_of_2e2_over_h_per_nm_of_width": 6.63, "per_area_of_the_cross_section_per_fOhm_m2": 0.438, "the_bulk's_per_fOhm_m2": 0.0381, "over_the_bulk's": 11.5, "over_the_bare_film's": 1.64, "quanta_with_the_chemical_potential_shifted_by_eV": {"-0.2": 8.4, "-0.1": 8.01, "+0.1": 5.44, "+0.2": 4.72}, "conductivity_over_the_bulk's_if_all_states_had_one_lifetime": 9.3}}, "density_of_states_at_the_chemical_potential_per_eV_and_atom_of_the_conductor": 0.431, "the_bulk's_density_of_states": 0.0314, "mean_of_the_two_faces'_work_functions_eV": 5.23, "adsorption_energy_eV_per_atom": -0.95}, "PBEsol": {"lengths_scaled_by": 0.994, "ballistic_conductance_along": {"[010]": {"in_quanta_of_2e2_over_h_per_nm_of_width": 4.66, "per_area_of_the_cross_section_per_fOhm_m2": 0.31, "the_bulk's_per_fOhm_m2": 0.0376, "over_the_bulk's": 8.24, "over_the_bare_film's": 0.823, "quanta_with_the_chemical_potential_shifted_by_eV": {"-0.2": 4.79, "-0.1": 4.56, "+0.1": 3.89, "+0.2": 2.66}, "conductivity_over_the_bulk's_if_all_states_had_one_lifetime": 4.56}, "[100]": {"in_quanta_of_2e2_over_h_per_nm_of_width": 7.0, "per_area_of_the_cross_section_per_fOhm_m2": 0.466, "the_bulk's_per_fOhm_m2": 0.0376, "over_the_bulk's": 12.4, "over_the_bare_film's": 1.02, "quanta_with_the_chemical_potential_shifted_by_eV": {"-0.2": 8.01, "-0.1": 8.37, "+0.1": 5.42, "+0.2": 4.5}, "conductivity_over_the_bulk's_if_all_states_had_one_lifetime": 9.46}}, "density_of_states_at_the_chemical_potential_per_eV_and_atom_of_the_conductor": 0.487, "the_bulk's_density_of_states": 0.0321, "mean_of_the_two_faces'_work_functions_eV": 5.18, "adsorption_energy_eV_per_atom": -1.11}, "RPBE": {"lengths_scaled_by": 1.0099, "ballistic_conductance_along": {"[010]": {"in_quanta_of_2e2_over_h_per_nm_of_width": 4.3, "per_area_of_the_cross_section_per_fOhm_m2": 0.282, "the_bulk's_per_fOhm_m2": 0.0378, "over_the_bulk's": 7.46, "over_the_bare_film's": 1.07, "quanta_with_the_chemical_potential_shifted_by_eV": {"-0.2": 4.44, "-0.1": 4.08, "+0.1": 3.6, "+0.2": 2.39}, "conductivity_over_the_bulk's_if_all_states_had_one_lifetime": 4.21}, "[100]": {"in_quanta_of_2e2_over_h_per_nm_of_width": 6.65, "per_area_of_the_cross_section_per_fOhm_m2": 0.435, "the_bulk's_per_fOhm_m2": 0.0378, "over_the_bulk's": 11.5, "over_the_bare_film's": 1.3, "quanta_with_the_chemical_potential_shifted_by_eV": {"-0.2": 7.97, "-0.1": 8.1, "+0.1": 5.26, "+0.2": 4.3}, "conductivity_over_the_bulk's_if_all_states_had_one_lifetime": 9.2}}, "density_of_states_at_the_chemical_potential_per_eV_and_atom_of_the_conductor": 0.483, "the_bulk's_density_of_states": 0.0355, "mean_of_the_two_faces'_work_functions_eV": 5.01, "adsorption_energy_eV_per_atom": -0.81}, "PBEsol+SOC": {"lengths_scaled_by": 0.994, "ballistic_conductance_along": {"[010]": {"in_quanta_of_2e2_over_h_per_nm_of_width": 4.5, "per_area_of_the_cross_section_per_fOhm_m2": 0.299, "the_bulk's_per_fOhm_m2": 0.0291, "over_the_bulk's": 10.3, "quanta_with_the_chemical_potential_shifted_by_eV": {"-0.2": 4.38, "-0.1": 4.4, "+0.1": 3.45, "+0.2": 2.6}, "conductivity_over_the_bulk's_if_all_states_had_one_lifetime": 7.55}, "[100]": {"in_quanta_of_2e2_over_h_per_nm_of_width": 6.55, "per_area_of_the_cross_section_per_fOhm_m2": 0.436, "the_bulk's_per_fOhm_m2": 0.0291, "over_the_bulk's": 15.0, "quanta_with_the_chemical_potential_shifted_by_eV": {"-0.2": 7.3, "-0.1": 7.77, "+0.1": 4.96, "+0.2": 4.13}, "conductivity_over_the_bulk's_if_all_states_had_one_lifetime": 14.1}}, "density_of_states_at_the_chemical_potential_per_eV_and_atom_of_the_conductor": 0.516, "the_bulk's_density_of_states": 0.038}}, "agreement_on_the_conductance_per_area": {"[010]": {"range_across_methods_as_percent_of_their_mean": 10, "it_is": "above the bulk's in every method"}, "[100]": {"range_across_methods_as_percent_of_their_mean": 7, "it_is": "above the bulk's in every method"}}, "inside_the_film": {"about": "In r²SCAN. The shares of the conductance along [010] weigh each state by its projections on the atoms' spheres, which favour d orbitals.", "layers": 8, "spacings_of_the_top_layers_in_the_bulk_and_here_A": [[0.968, 0.916], [1.962, 1.953], [0.968, 0.992]], "the_cover": {"atoms_per_nm2": 8.4, "height_over_the_conductor's_highest_atom_A": 1.15, "bonds_within_1.25_times_its_shortest_A": {"Ta": [2.07, 2.07]}, "percent_of_the_conductance": 0.2}, "percent_of_the_conductance_by_layer_from_the_top": [["Ta", 31.7], ["As", 3.5], ["Ta", 18.0], ["As", 2.9], ["Ta", 17.8], ["As", 2.8], ["Ta", 11.9], ["As", 11.2]]}, "structure_in_r²SCAN": {"repeat_A": [[3.4446, 0.0, 0.0], [0.0, 3.4446, 0.0]], "currents'_directions": {"[010]": [1.0, 0.0, 0.0], "[100]": [0.0, -1.0, 0.0]}, "atoms_A": [["As", 0.015, 1.915, 7.347], ["Ta", 1.737, 0.193, 8.398], ["As", 0.015, 0.193, 10.359], ["Ta", 1.737, 1.915, 11.357], ["As", 1.737, 0.193, 13.314], ["Ta", 0.015, 1.915, 14.306], ["As", 1.737, 1.915, 16.259], ["Ta", 0.015, 0.193, 17.175], ["H", 1.737, 0.193, 18.326]]}, "notes_on_the_results": {"doubts": ["Of the bare film. A start with moments didn't settle or gave no result, so a lower magnetic state may be missed.", "Of the bare film. It has moments in r²SCAN, unlike the bulk in these runs. r²SCAN tends to overestimate a metal's moments, so they may be too large or spurious."]}, "run_times": ["r²SCAN relaxation of a bulk crystal, in VASP, 2 runs (4 atoms): 40 to 210 s each on 16 vCPUs (AMD EPYC, Intel Xeon).", "r²SCAN bands of a bulk crystal, in VASP (4 atoms): 4,502 s on 32 vCPUs (Intel Xeon).", "PBEsol relaxation of a bulk crystal, in VASP, 2 runs (4 atoms): 20 to 116 s each on 16 vCPUs (AMD EPYC).", "PBEsol bands of a bulk crystal, in VASP (4 atoms): 2,964 s on 32 vCPUs (AMD EPYC).", "RPBE relaxation of a bulk crystal, in VASP, 2 runs (4 atoms): 23 to 119 s each on 16 vCPUs (AMD EPYC).", "RPBE bands of a bulk crystal, in VASP (4 atoms): 3,345 s on 32 vCPUs (AMD EPYC).", "PBEsol bands with spin–orbit coupling of a bulk crystal, in VASP (4 atoms): 20,873 s on 32 vCPUs (Intel Xeon).", "PBEsol relaxation of a film, in VASP, 10 runs (8 to 9 atoms): 54 to 973 s each on 16 vCPUs (AMD EPYC, Intel Xeon).", "r²SCAN relaxation of a film, in VASP, 5 runs (8 to 9 atoms): 398 to 866 s each on 16 vCPUs (AMD EPYC, Intel Xeon).", "r²SCAN single point of a film, in VASP, 9 runs (8 to 9 atoms): 416 to 7,463 s each on 16 vCPUs (AMD EPYC, Intel Xeon).", "r²SCAN bands of a film, in VASP, 2 runs (8 to 9 atoms): 2,383 to 4,461 s each on 16 vCPUs (AMD EPYC).", "r²SCAN single point of a bulk crystal, in VASP (4 atoms): 140 s on 16 vCPUs (AMD EPYC).", "PBEsol bands of a film, in VASP, 2 runs (8 to 9 atoms): 954 to 1,146 s each on 16 vCPUs (AMD EPYC, Intel Xeon).", "PBEsol single point of a film, in VASP, 2 runs (8 atoms): 266 to 272 s each on 16 vCPUs (AMD EPYC, Intel Xeon).", "PBEsol single point of a bulk crystal, in VASP (4 atoms): 45 s on 16 vCPUs (Intel Xeon).", "RPBE bands of a film, in VASP, 2 runs (8 to 9 atoms): 1,024 to 1,605 s each on 16 vCPUs (AMD EPYC, Intel Xeon).", "RPBE single point of a film, in VASP, 2 runs (8 atoms): 179 to 280 s each on 16 vCPUs (AMD EPYC, Intel Xeon).", "RPBE single point of a bulk crystal, in VASP (4 atoms): 52 s on 16 vCPUs (AMD EPYC).", "PBEsol relaxation of a film, in VASP, which ended unfinished (9 atoms): 1,034 s on 16 vCPUs (AMD EPYC).", "r²SCAN relaxation of a molecule, in VASP, 2 runs (2 atoms): 26 to 31 s each on 16 vCPUs (AMD EPYC).", "r²SCAN single point of a molecule, in VASP (2 atoms): 12 s on 16 vCPUs (AMD EPYC).", "PBEsol relaxation of a molecule, in VASP, 2 runs (2 atoms): 6 to 11 s each on 16 vCPUs (AMD EPYC, Intel Xeon).", "PBEsol single point of a molecule, in VASP (2 atoms): 7 s on 16 vCPUs (AMD EPYC).", "RPBE relaxation of a molecule, in VASP, 2 runs (2 atoms): 6 to 25 s each on 16 vCPUs (AMD EPYC).", "RPBE single point of a molecule, in VASP (2 atoms): 8 s on 16 vCPUs (AMD EPYC).", "PBEsol bands with spin–orbit coupling of a film, in VASP (9 atoms): 1,776 s on 16 vCPUs (AMD EPYC)."]}